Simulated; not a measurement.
{"formula": "FePd8Zn2", "space_group": "Immm", "property": "orbital make-up of the electronic states", "method": {"name": "r²SCAN, with Löwdin's projections of the states", "program": "our DFT code", "known_error": "In our tests on 61 crystals, our DFT code and VASP agreed within 0.05 eV on a centre and 1 point on a share nine times in ten, but another choice of orbitals often changes a share by 10 to 60% of itself, and typically moves a centre by 0.1 eV, or by 0.3 for an early metal's d and 0.7 for a metal's p."}, "notes": ["Our DFT code projects the states on free atoms' orbitals, made orthogonal by Löwdin's method, and our own script averages over energy, so counts and shares are approximate.", "A shell's centre is the mean energy of the middle 80% of its filled states, over all its element's atoms, and its marks are the means around their 10% and 90% points. Its count includes its share of the bonds, so a formally empty shell has one too.", "In our tests against measurement (in arXiv:1505.05245 and arXiv:2007.11150), r²SCAN put the d states of Zn and Cd 1.6 to 3.2 eV too high.", "Energies are from the Fermi level, and states are counted down to −12 eV, or −17 for Zn 3d. A shell may have gaps between its marks, so its centre is a mean and needn't be a level. Weight in a distant band can pull a mark far out, and the centre too.", "Densities of states are of both spins, and are converged to about 5%, except beside narrow peaks and in dips. Those at the Fermi level are averaged over about 0.1 eV, so beside a steep edge they take in its tail.", "The rest of the states lies in shells that aren't named, such as most elements' outer s, or in no orbital, as between the atoms. Most metals' empty p shells aren't projected on, so their neighbours' counts and shares take in part of that weight.", "The remaining notes are on the crystal's structure and ground state.", "r²SCAN puts the magnetic metals Cr, Fe and Co too low in energy beside many of their compounds, so one that has been made can seem unstable, most of all where that element is among its competing phases.", "r²SCAN can give a metal moments that are too large, or that the real one lacks, and can choose the wrong order."], "structure": {"cell": {"a": 4.064, "b": 6.85, "c": 11.705}, "sites": [["Fe", "2a", 0, 0, 0], ["Pd", "4h", 0, 0.1957, 0.5], ["Pd", "4j", 0.5, 0, 0.1449], ["Pd", "8l", 0, 0.2775, 0.1581], ["Zn", "4i", 0, 0, 0.3068]], "relaxed_in": "r²SCAN", "starting_structure": "a calculated one from the Alexandria database"}, "values": {"filled_shells": {"Fe 3d": {"electrons_per_atom": 6.3, "centre_eV": -4.09, "lower_mark_eV": -5.3, "upper_mark_eV": -1.3}, "Pd 4d": {"electrons_per_atom": 9.4, "centre_eV": -2.58, "lower_mark_eV": -4.6, "upper_mark_eV": -0.8}, "Zn 3d": {"electrons_per_atom": 10.0, "centre_eV": -6.96, "lower_mark_eV": -7.1, "upper_mark_eV": -6.2}}, "states_at_the_fermi_level_per_eV_per_atom": 0.52, "mean_states_per_eV_per_atom_in_ranges_from_the_fermi_level": {"−1.5 to 0 eV": 1.33, "−0.3 to 0 eV": 0.64, "0 to 0.3 eV": 0.48, "0 to 1.5 eV": 0.49}, "shares_at_the_fermi_level_percent": {"Pd 4d": 63, "Fe 3d": 11, "the rest": 26}, "states_at_the_fermi_level_per_eV_per_atom_of_its_element": {"Fe 3d": 0.65, "Pd 4d": 0.45, "Zn 3d": 0.009}}, "ground_state": {"method": "r²SCAN", "program": "our DFT code", "energy_above_hull_meV_per_atom": 76, "magnetic_order": "ferromagnetic"}, "notes_on_the_results": {"notes": ["Within 1.5 eV of the Fermi level the density of states, per eV and atom and averaged over about 0.1 eV, is highest (1.97) at −1.45 eV. Within 1.5 eV of the Fermi level it is lowest (0.32) at the upper end of that range."]}, "run_times": {"this_property": ["Our DFT code, r²SCAN single point with density of states (11 atoms, 9×9×9 k-mesh, 17×17×17 k-mesh for the density of states, spin-polarised): 5.6 min on 16 vCPUs (Intel Xeon)."]}}